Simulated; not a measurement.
{"formula": "Tl4Si5O12", "space_group": "C2/c", "property": "orbital make-up of the electronic states", "method": {"name": "r²SCAN, with Löwdin's projections of the states", "program": "our DFT code", "known_error": "In our tests on 61 crystals, our DFT code and VASP agreed within 0.05 eV on a centre and 1 point on a share nine times in ten, but another choice of orbitals often changes a share by 10 to 60% of itself, and typically moves a centre by 0.1 eV, or by 0.3 for an early metal's d and 0.7 for a metal's p."}, "notes": ["Our DFT code projects the states on free atoms' orbitals, made orthogonal by Löwdin's method, and our own script averages over energy, so counts and shares are approximate.", "A shell's centre is the mean energy of the middle 80% of its filled states, over all its element's atoms, and its marks are the means around their 10% and 90% points. Its count includes its share of the bonds, so a formally empty shell has one too.", "What a shell has below the lowest energy that is counted, as in the 2s bands of N, O and F, is left out, so its count can be short.", "Energies are from the valence-band top, and states are counted down to −12 eV, or −17 for Tl 6s. A shell may have gaps between its marks, so its centre is a mean and needn't be a level. Weight in a distant band can pull a mark far out, and the centre too.", "The shares of the highest filled and the lowest empty state are means over any states that are degenerate with them. Those within 0.3 eV can differ, since a flatter band nearby can outweigh that state.", "The rest of the states lies in shells that aren't named, such as most elements' outer s, or in no orbital, as between the atoms.", "These states are calculated without spin–orbit coupling, which would split Tl 6p.", "The remaining notes are on the crystal's structure and ground state.", "The gap in r²SCAN is typically 20 to 30% too narrow, by our tests.", "With spin–orbit coupling a gap in r²SCAN is usually too narrow, so it needn't be nearer the real one than the gap without."], "caution": "The crystal's structure or ground state is in some doubt; see the notes after the results.", "structure": {"cell": {"a": 9.233, "b": 11.665, "c": 13.212, "beta": 94.71}, "sites": [["Tl", "8f", 0.1018, 0.0297, 0.3771], ["Tl", "8f", 0.1683, 0.202, 0.6307], ["Si", "4e", 0, 0.4899, 0.25], ["Si", "8f", 0.0574, 0.3048, 0.0814], ["Si", "8f", 0.2261, 0.3926, 0.8974], ["O", "8f", 0.0512, 0.4127, 0.1588], ["O", "8f", 0.0936, 0.238, 0.4377], ["O", "8f", 0.1061, 0.3557, 0.9748], ["O", "8f", 0.1352, 0.4304, 0.7911], ["O", "8f", 0.1652, 0.0093, 0.0592], ["O", "8f", 0.1865, 0.2226, 0.1327]], "relaxed_in": "r²SCAN", "starting_structure": "a measured one from the Crystallography Open Database"}, "values": {"filled_shells": {"Tl 6s": {"electrons_per_atom": 1.8, "centre_eV": -2.86, "lower_mark_eV": -5.2, "upper_mark_eV": -0.3}, "Tl 6p": {"electrons_per_atom": 0.6, "centre_eV": -2.53, "lower_mark_eV": -5.1, "upper_mark_eV": -0.4}, "Si 3p": {"electrons_per_atom": 0.9, "centre_eV": -5.56, "lower_mark_eV": -8.3, "upper_mark_eV": -2.7}, "O 2p": {"electrons_per_atom": 5.1, "centre_eV": -3.6, "lower_mark_eV": -7.7, "upper_mark_eV": -1.3}}, "shares_within_0.3_eV_of_the_valence_band_top_percent": {"O 2p": 53, "Tl 6s": 36, "Tl 6p": 9, "Si 3p": 1, "the rest": 2}, "shares_within_0.3_eV_of_the_conduction_band_bottom_percent": {"Tl 6p": 79, "O 2p": 6, "Tl 6s": 3, "Si 3p": 1, "the rest": 10}, "shares_of_the_highest_filled_state_percent": {"O 2p": 56, "Tl 6s": 35, "Tl 6p": 7, "Si 3p": 1, "the rest": 2}, "shares_of_the_lowest_empty_state_percent": {"Tl 6p": 77, "O 2p": 9, "Tl 6s": 2, "the rest": 11}}, "ground_state": {"method": "r²SCAN", "program": "our DFT code", "energy_above_hull_meV_per_atom": 0, "magnetic_order": "none"}, "notes_on_the_results": {"notes": ["The remaining notes are on the crystal's structure and ground state.", "The ground state's band edges weren't searched for again with spin–orbit coupling, so its gap with that may be too wide."]}, "run_times": {"this_property": ["Our DFT code, r²SCAN single point with density of states (42 atoms, 48 k-points, 320-point k-mesh for the density of states): 1.9 min on 16 vCPUs (AMD EPYC)."]}}